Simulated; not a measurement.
{"formula": "Ga3AlO6", "space_group": "P-1", "property": "self-trapping of a carrier as a small polaron", "of": {"carrier": "electron"}, "method": {"name": "r²SCAN supercell at one k-point, searched from several distortions in PBEsol, with the carrier's self-interaction avoided by taking its energy from an orbital of the distorted, neutral cell and its forces from a run with a twentieth of it", "program": "VASP 6.6.1, with our DFT code for the permittivities", "known_error": "In 34 cases in oxides and halides, of which only three were free holes, it agreed with measurement on whether a carrier traps itself."}, "notes": ["A starting distortion around a single atom was calculated for Ga, and for no other element.", "Only a few of the crystal's bonds and sites were distorted, so a trap elsewhere isn't ruled out.", "The remaining notes are on the crystal's structure and ground state.", "The gap in r²SCAN is typically 20 to 30% too narrow, by our tests."], "structure": {"cell": {"a": 6.001, "b": 6.244, "c": 6.498, "alpha": 71.31, "beta": 62.51, "gamma": 76.06}, "sites": [["Ga", "2i", 0.0764, 0.3186, 0.1892], ["Ga", "2i", 0.1054, 0.1787, 0.7049], ["Ga", "2i", 0.401, 0.8149, 0.2957], ["Al", "2i", 0.4206, 0.6808, 0.8207], ["O", "2i", 0.0618, 0.6551, 0.0613], ["O", "2i", 0.1294, 0.9929, 0.248], ["O", "2i", 0.2335, 0.3286, 0.3884], ["O", "2i", 0.2851, 0.6709, 0.6145], ["O", "2i", 0.3706, 0.998, 0.7633], ["O", "2i", 0.4497, 0.352, 0.9365]], "relaxed_in": "r²SCAN", "starting_structure": "an ordered model of a disordered alloy, made by putting other elements into a structure from the Materials Project or the Crystallography Open Database and relaxing it with the learned potential PET-OMat"}, "values": {"trapping_energy_eV": 0.0}, "ground_state": {"method": "r²SCAN", "program": "our DFT code", "energy_above_hull_meV_per_atom": 3, "magnetic_order": "none"}, "notes_on_the_results": {"notes": ["The supercell has 100 atoms, and its images lie 10.4 Å apart. In that cell, at one mean-value k-point, away from Γ, VASP relaxed four starting distortions with PBEsol, in which none bound the electron, and then the likeliest of them with r²SCAN. In r²SCAN, at that k-point, the undistorted cell's lowest empty orbital is 51% on O and 44% on Ga, counting only what lies within spheres about the atoms, which would miss much of it if it is s-like.", "No self-trapped electron was found. From the likeliest starting structure it spread too far to count as localised in both functionals, even when the forces that it exerts on the atoms were artificially increased. So the trapping energy is given as 0. A large polaron, wider than the cell, isn't ruled out."]}, "run_times": {"this_property": ["Our DFT code, r²SCAN single point (20 atoms, 48 k-points): 13 s on 4 vCPUs (AMD EPYC).", "Our DFT code, r²SCAN DFPT Γ-point phonons, permittivity and Born charges with their ground state (20 atoms, 48 k-points, further k-points of its own for the field's response): 53 s on 16 vCPUs (AMD EPYC).", "pydefect, finite-size charge corrections: 2 s on 4 vCPUs (Intel Xeon)."]}}